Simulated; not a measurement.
{"formula": "K2AgP", "space_group": "Cmcm", "property": "relaxed structure and formation energy", "method": {"name": "r²SCAN+rVV10", "program": "dft", "known_error": "On compounds with a large volume per atom in our tests, it missed measured formation enthalpies by 0.06 eV per atom and volumes by 1.7% on average. Its competing phases and elements may have used one too. Put on one zero, their energies agreed within 0.13 meV per atom in nine of ten, but about one magnetic run in fifty ended in another state."}, "notes": ["A learned potential took the relaxation's first steps, and DFT finished it. No distortion of lower symmetry was looked for, except any that an order of spins or orbitals brings, so the crystal may be unstable against one.", "The hull is built from a list of measured and predicted phases of these elements, in the same method. Most of those were relaxed by a learned potential and then loosely by DFT, which in a few left the potential's cell as it was.", "In our tests the cohesive energies of 22 transition metals missed by 0.4 eV per atom on average, and a compound carries its elements' errors in proportion.", "Our list of phases has no other structure of this formula, so none was compared.", "The gap in r²SCAN+rVV10 is typically 20 to 30% too narrow, by our tests."], "values": {"formation_energy_eV_per_atom": -0.438, "energy_above_hull_meV_per_atom": 0, "cohesive_energy_eV_per_atom": 2.58, "band_gap_eV": 1.44, "gap_is_direct": false, "least_direct_gap_eV": 1.52, "density_g_per_cm3": 3.29, "volume_Å3_per_atom": 27.42, "magnetic_order": "none", "dimensions_of_bonding": 3, "is_polar": false, "nearest_neighbours_Å": {"Ag–P": 2.44, "K–K": 3.32}, "neighbours": {"K": "7 K at 3.32 to 4.14 Å, 4 P (1 at 3.33, 1 at 3.39 and 2 at 3.47 Å) and 4 Ag (2 at 3.55 and 2 at 3.69 Å)", "Ag": "2 P at 2.44 Å (180° apart), 2 Ag at 2.94 Å and 8 K (4 at 3.55 and 4 at 3.69 Å)", "P": "2 Ag at 2.44 Å (74° apart) and 8 K (2 at 3.33, 2 at 3.39 and 4 at 3.47 Å)"}, "lowest_mixture_of_other_formulas": [{"formula": "K3Ag3P2", "space_group": "R-3m", "share_of_atoms": 0.5, "formation_energy_eV_per_atom": -0.39, "structure_is_by_analogy": true}, {"formula": "K5AgP2", "space_group": "P6_3/mmc", "share_of_atoms": 0.5, "formation_energy_eV_per_atom": -0.396, "structure_is_by_analogy": true}], "energy_above_that_mixture_meV_per_atom": -45}, "measured": ["Measured at an unlisted temperature: a = 9.813 Å, b = 7.694 Å and c = 5.964 Å (Asbrand et al., Zeitschrift für Kristallographie - New Crystal Structures 212, 78, 1997; COD 8103396). The relaxed volume is 2.6% smaller. In the measured cell, the relaxed fractional coordinates put every atom within 0.02 Å of its measured place.", "Measured: volume 28.14 Å³/atom (diffraction)."], "structure": {"cell": {"a": 9.729, "b": 7.679, "c": 5.873}, "sites": [["K", "8g", 0.1704, 0.3605, 0.25], ["Ag", "4a", 0, 0, 0], ["P", "4c", 0, 0.7458, 0.25]], "relaxed_in": "r²SCAN+rVV10", "before_relaxation": {"source": "a measured one from the Crystallography Open Database", "space_group": "Cmcm", "cell": {"a": 9.813, "b": 7.694, "c": 5.964}, "sites": [["K", "8g", 0.1706, 0.361, 0.25], ["Ag", "4a", 0, 0, 0], ["P", "4c", 0, 0.7479, 0.25]]}}, "notes_on_the_results": {"notes": ["The formation energy is relative to bcc K, fcc Ag and black P (measured enthalpies start from red P or else from white P, which lies higher).", "The relaxed crystal is itself among the listed phases, one from the Materials Project, and the Materials Project or the COD lists a sample in its space group.", "No moments survive from a start with parallel spins.", "The band gap is indirect, from the zone-boundary point k = (1, 0, 0) to Γ. The least direct gap lies at Γ. Here k is in the reciprocal axes of the conventional cell."]}, "run_times": {"relaxation_and_ground_state": ["r²SCAN+rVV10 single point, 2 runs (8 atoms): 8 s (36 k-points, spin-polarised) and 9 s (180 k-points) on 4 vCPUs (AMD EPYC).", "r²SCAN+rVV10 relaxation (8 atoms, 36 k-points, 6 steps): 12 s on 4 vCPUs (AMD EPYC).", "r²SCAN+rVV10 single point with band energies, 2 runs (8 atoms, 48 k-points): 7 s (bands at 8 k-points) and 12 s (bands at 70 k-points) on 4 vCPUs (AMD EPYC).", "Together these used 3.2 vCPU-minutes."]}}